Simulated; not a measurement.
{"formula": "ZnThN2", "space_group": "R-3m", "property": "orbital make-up of the electronic states", "method": {"name": "r²SCAN, with Löwdin's projections of the states", "program": "our DFT code", "known_error": "In our tests on 61 crystals, our DFT code and VASP agreed within 0.05 eV on a centre and 1 point on a share nine times in ten, but another choice of orbitals often changes a share by 10 to 60% of itself, and typically moves a centre by 0.1 eV, or by 0.3 for an early metal's d and 0.7 for a metal's p."}, "notes": ["Our DFT code projects the states on free atoms' orbitals, made orthogonal by Löwdin's method, and our own script averages over energy, so counts and shares are approximate.", "A shell's centre is the mean energy of the middle 80% of its filled states, over all its element's atoms, and its marks are the means around their 10% and 90% points. Its count includes its share of the bonds, so a formally empty shell has one too.", "What a shell has below the lowest energy that is counted, as in the 2s bands of N, O and F, is left out, so its count can be short.", "In our tests against measurement (in arXiv:1505.05245 and arXiv:2007.11150), r²SCAN put the d states of Zn and Cd 1.6 to 3.2 eV too high.", "Energies are from the valence-band top, and states are counted down to −12 eV, or −17 for Zn 3d. A shell may have gaps between its marks, so its centre is a mean and needn't be a level. Weight in a distant band can pull a mark far out, and the centre too.", "The shares of the highest filled and the lowest empty state are means over any states that are degenerate with them. Those within 0.3 eV can differ, since a flatter band nearby can outweigh that state.", "In reality the 5f states of Th are much changed by spin–orbit coupling and by correlation, which are left out, so their figures are only a rough guide.", "The d shell of Th is wide enough to take in part of the neighbours' states, so its weight in the filled states can be too high.", "The f shell of Th is empty in the free atom, so its count is mixed in from other states, and its weight in the filled states depends much on the projection.", "r²SCAN puts the empty f levels of Th too low, so their share of the lowest empty states can be too high.", "These states are calculated without spin–orbit coupling, which would split Th 5f and Th 6d.", "The remaining notes are on the crystal's structure and ground state.", "The gap in r²SCAN is typically 20 to 30% too narrow, by our tests.", "With spin–orbit coupling a gap in r²SCAN is usually too narrow, so it needn't be nearer the real one than the gap without."], "caution": "Some of these results are doubtful; see the notes after them.", "structure": {"cell": {"a": 3.819, "c": 17.323}, "sites": [["Zn", "3a", 0, 0, 0], ["Th", "3b", 0, 0, 0.5], ["N", "6c", 0, 0, 0.1043]], "relaxed_in": "r²SCAN", "starting_structure": "a calculated one from the Alexandria database"}, "values": {"filled_shells": {"Zn 3d": {"electrons_per_atom": 9.9, "centre_eV": -6.57, "lower_mark_eV": -6.7, "upper_mark_eV": -6.1}, "Th 6d": {"electrons_per_atom": 1.7, "centre_eV": -2.43, "lower_mark_eV": -4.8, "upper_mark_eV": -0.9}, "Th 5f": {"electrons_per_atom": 0.7, "centre_eV": -1.3, "lower_mark_eV": -3.7, "upper_mark_eV": -0.3}, "N 2p": {"electrons_per_atom": 4.2, "centre_eV": -1.84, "lower_mark_eV": -4.1, "upper_mark_eV": -0.5}}, "shares_within_0.3_eV_of_the_valence_band_top_percent": {"N 2p": 77, "Th 5f": 10, "Zn 3d": 3, "Th 6d": 3, "the rest": 7}, "shares_within_0.3_eV_of_the_conduction_band_bottom_percent": {"Th 6d": 28, "Th 5f": 17, "N 2p": 11, "Zn 3d": 1, "the rest": 45}, "shares_of_the_highest_filled_state_percent": {"N 2p": 76, "Th 5f": 14, "Zn 3d": 3, "the rest": 7}, "shares_of_the_lowest_empty_state_percent": {"Th 5f": 22, "Th 6d": 16, "N 2p": 7, "Zn 3d": 1, "the rest": 54}}, "ground_state": {"method": "r²SCAN", "program": "our DFT code", "energy_above_hull_meV_per_atom": 0, "magnetic_order": "none"}, "notes_on_the_results": {"notes": ["The rest of the states lies in shells that aren't named, such as most elements' outer s, or in no orbital, as between the atoms. At the conduction-band bottom it is so large that the named shells are a poor description. Most metals' empty p shells aren't projected on, so their neighbours' counts and shares take in part of that weight."]}, "run_times": {"this_property": ["Our DFT code, r²SCAN single point with density of states (4 atoms, 8×8×8 k-mesh, 17×17×17 k-mesh for the density of states): 22 s on 4 vCPUs (Intel Xeon)."]}}